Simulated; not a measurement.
{"formula": "Ca2Pt5Ga4", "space_group": "Fmmm", "property": "relaxed structure and formation energy", "method": {"name": "r²SCAN", "program": "our DFT code", "known_error": "On alloys and other crystals with few anions or none in our tests, it missed measured formation enthalpies by 0.05 eV per atom and volumes by 1.5% on average. Its competing phases and elements may have used any of our builds. Put on one zero, their energies agreed within 0.13 meV per atom in nine of ten, but about one magnetic run in fifty ended in another state."}, "notes": ["A learned potential took the relaxation's first steps, and DFT finished it. No distortion of lower symmetry was looked for, except any that an order of spins or orbitals brings, so the crystal may be unstable against one.", "The values with spin–orbit coupling rest on a further run, with no atom moved. All the others leave it out. In our tests on six compounds, our DFT code and VASP differed by 0.01 eV per atom on average in the coupling's effect on the formation energy.", "The hull is built from a list of measured and predicted phases of these elements, in the same method. Most of those were relaxed by a learned potential and then loosely by DFT, which in a few left the potential's cell as it was.", "In our tests the cohesive energies of 22 transition metals missed by 0.4 eV per atom on average, and a compound carries its elements' errors in proportion.", "The states at the Fermi level are averaged over about 0.1 eV.", "A label such as Pt1 counts that element's sites, in the structure's order.", "The formation energy is relative to fcc Ca, fcc Pt and α-Ga.", "Our list of phases has no other structure of this formula, so none was compared."], "structure": {"cell": {"a": 5.631, "b": 9.569, "c": 15.367}, "sites": [["Ca", "8i", 0, 0, 0.378], ["Pt", "4a", 0, 0, 0], ["Pt", "8e", 0.25, 0.25, 0], ["Pt", "8f", 0.25, 0.25, 0.25], ["Ga", "16m", 0, 0.1605, 0.1292]], "relaxed_in": "r²SCAN", "before_relaxation": {"source": "a calculated one from the Alexandria database", "space_group": "Fmmm", "cell": {"a": 5.665, "b": 9.647, "c": 15.538}, "sites": [["Ca", "8i", 0, 0, 0.3778], ["Pt", "4a", 0, 0, 0], ["Pt", "8e", 0.25, 0.25, 0], ["Pt", "8f", 0.25, 0.25, 0.25], ["Ga", "16m", 0, 0.1577, 0.13]]}}, "values": {"formation_energy_eV_per_atom": -0.908, "energy_above_hull_meV_per_atom": 38, "cohesive_energy_eV_per_atom": 4.9, "band_gap_eV": 0.0, "states_at_fermi_level_per_eV_per_atom": 0.28, "unenhanced_sommerfeld_coefficient_mJ_per_K2_per_mol_of_atoms": 0.65, "density_g_per_cm3": 10.71, "volume_Å3_per_atom": 18.82, "magnetic_order": "none", "formation_energy_with_spin_orbit_eV_per_atom": -0.88, "band_gap_with_spin_orbit_eV": 0.0, "states_at_fermi_level_with_spin_orbit_per_eV_per_atom": 0.28, "dimensions_of_bonding": 3, "is_polar": false, "nearest_neighbours_Å": {"Pt–Ga": 2.48, "Ca–Ga": 3.21}, "neighbours": {"Ca": "6 Ga (4 at 3.21 and 2 at 3.25 Å), 10 Pt (4 at 3.35, 2 at 3.38 and 4 at 3.40 Å) and 1 Ca at 3.75 Å", "Pt1": "4 Ga at 2.51 Å, 4 Pt at 2.78 Å and 4 Ca at 3.38 Å [icosahedron]", "Pt2": "4 Ga at 2.58 Å, 4 Pt (2 at 2.78 and 2 at 2.82 Å) and 4 Ca at 3.35 Å", "Pt3": "4 Ga at 2.48 Å, 2 Pt at 2.82 Å and 4 Ca at 3.40 Å", "Ga": "5 Pt (2 at 2.48, 1 at 2.51 and 2 at 2.58 Å), 1 Ga at 3.07 Å and 3 Ca (2 at 3.21 and 1 at 3.25 Å)"}, "lowest_mixture_of_other_formulas": [{"formula": "CaPt3Ga2", "space_group": "P6/mmm", "share_of_atoms": 0.545, "formation_energy_eV_per_atom": -0.938, "structure_is_from": "OQMD"}, {"formula": "CaPt2Ga2", "space_group": "P4/nmm", "share_of_atoms": 0.455, "formation_energy_eV_per_atom": -0.955, "structure_is_from": "OQMD"}], "energy_above_that_mixture_meV_per_atom": 38}, "notes_on_the_results": {"notes": ["The relaxed crystal is itself among the listed phases, one from Alexandria.", "No lower state came from starting with parallel spins.", "Its electrons could fill whole bands, but these overlap the next by at least 0.91 eV."]}, "run_times": {"relaxation_and_ground_state": ["The learned potential PET-MAD, first guess at the structure, which DFT may not use (11 atoms): 14 s on 4 vCPUs (AMD EPYC).", "Our DFT code, r²SCAN single point, 5 runs (11 atoms): from 14 s (189 k-points, light settings) to 30 s (448 k-points) on 4 vCPUs (AMD EPYC), summing to 1.8 min.", "Our DFT code, r²SCAN relaxation (11 atoms, 192 k-points, 5 steps): 12 s on 16 vCPUs (AMD EPYC).", "Our DFT code, r²SCAN single point with band energies (11 atoms, 245 k-points, bands at 198 k-points): 17 s on 16 vCPUs (AMD EPYC).", "Our DFT code, r²SCAN single point with density of states (11 atoms, 108 k-points, 864-point k-mesh for the density of states): 15 s on 16 vCPUs (AMD EPYC).", "Our DFT code, r²SCAN+SOC single point with density of states (11 atoms, 108 k-points, 864-point k-mesh for the density of states): 33 s on 16 vCPUs (AMD EPYC).", "Together these used 29 vCPU-minutes."]}}